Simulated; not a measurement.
{"formula": "Ta2NiS5", "space_group": "Cmcm", "property": "one free layer's structure and bands, and the energy to peel it off the crystal", "method": {"name": "r²SCAN+rVV10", "program": "dft", "known_error": "In our tests its exfoliation energies lay within the wide scatter of measurements for three crystals and 35% under the one measurement for a fourth, and of gapless layers only graphene has been compared, whose work function it put 0.3 eV too low."}, "notes": ["The layer's values leave out spin–orbit coupling.", "The shortest contact between the crystal's layers is S–S.", "The layer was relaxed with about 14 Å of vacuum between its images, keeping its symmetry, and wasn't tested for distortions or unstable vibrations. Its cell is converged to about 0.3% by its stress, with any steps made between relaxations in fixed cells.", "The space group and the ground state are the bulk crystal's, as are the sizes of the errors in the later notes, though their warnings about the method hold for the layer too."], "caution": "The crystal's structure or ground state is in some doubt; see the notes after the results.", "values": {"exfoliation_energy_meV_per_Å2": 19.3, "exfoliation_energy_meV_per_atom": 62, "layer_band_gap_eV": 0.0, "layer_work_function_eV": 5.49, "layer_magnetic_order": "none", "layer_thickness_between_outermost_nuclei_Å": 4.04, "layer_strain_when_freed_percent": 0.0, "layer_spacing_in_the_crystal_Å": 6.11, "shortest_contact_between_layers_Å": 3.59}, "structure": {"free_layer": {"layer_group_in_its_standard_setting": "pmmn", "cell": {"a": 3.415, "b": 15.107, "gamma": 90.0}, "columns": ["element", "x", "y", "height_Å"], "atoms": [["Ni", 0.75, 0.25, -0.632], ["Ni", 0.25, 0.75, 0.632], ["Ta", 0.25, 0.109, -0.351], ["Ta", 0.25, 0.391, -0.351], ["Ta", 0.75, 0.609, 0.351], ["Ta", 0.75, 0.891, 0.351], ["S", 0.75, 0.1363, -2.02], ["S", 0.75, 0.3637, -2.02], ["S", 0.25, 0.55, -1.23], ["S", 0.25, 0.95, -1.23], ["S", 0.75, 0.75, -0.825], ["S", 0.25, 0.25, 0.825], ["S", 0.75, 0.05, 1.23], ["S", 0.75, 0.45, 1.23], ["S", 0.25, 0.6363, 2.02], ["S", 0.25, 0.8637, 2.02]], "relaxed_in": "r²SCAN+rVV10"}, "bulk_crystal": {"cell": {"a": 3.415, "b": 12.221, "c": 15.107}, "sites": [["Ni", "4c", 0, 0.2003, 0.25], ["Ta", "8f", 0, 0.2777, 0.6092], ["S", "4c", 0, 0.8196, 0.25], ["S", "8f", 0, 0.0862, 0.1368], ["S", "8f", 0, 0.3512, 0.0493]], "relaxed_in": "r²SCAN+rVV10", "starting_structure": "a calculated one from the Materials Project"}}, "ground_state": {"method": "r²SCAN+rVV10", "program": "dft", "energy_above_hull_meV_per_atom": 1, "magnetic_order": "none"}, "notes_on_the_results": {"notes": ["The layer's bands touch or nearly do, so in this method any gap is under 0.05 eV.", "The remaining notes are on the crystal's structure and ground state.", "The ground state's bands, in r²SCAN+rVV10, touch or overlap only slightly, and that functional can close a real gap."]}, "run_times": {"this_property": ["r²SCAN+rVV10 single point, 12 runs (16 atoms): from 14 s (64 k-points, cell with vacuum) to 55 s (704 k-points) on 16 vCPUs (AMD EPYC), summing to 6.5 min.", "r²SCAN+rVV10 relaxation in a fixed cell, 3 runs (16 atoms, 64 k-points, cell with vacuum): from 19 s (4 steps) to 23 s (5 steps) on 16 vCPUs (AMD EPYC), summing to 65 s.", "r²SCAN+rVV10 single point with band energies, 3 runs (16 atoms, 64 k-points, cell with vacuum): from 16 s (bands at 21 k-points) to 30 s (bands at 91 k-points) on 16 vCPUs (AMD EPYC), summing to 67 s.", "Together these used 2.3 vCPU-hours."]}}